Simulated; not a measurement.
{"formula": "ZnMnRuO6", "space_group": "P4_2nm", "property": "orbital make-up of the electronic states", "method": {"name": "r²SCAN+U (U = 1.7 eV on Mn), with Löwdin's projections of the states", "program": "our DFT code", "known_error": "In our tests on eleven compounds of Cr to Ni, VASP's U, which acts on other orbitals than our DFT code's, gave the d states 1 to 9 points more of the valence edge, in one made the lowest empty state another band's, and moved the d states' centre up by up to 0.4 eV and the anion's p down by up to 0.6 in the five where those were compared, while another choice of orbitals often changes a share by 10 to 60% of itself."}, "notes": ["Our DFT code projects the states on free atoms' orbitals, made orthogonal by Löwdin's method, and our own script averages over energy, so counts and shares are approximate.", "A shell's centre is the mean energy of the middle 80% of its filled states, over all its element's atoms, and its marks are the means around their 10% and 90% points. Its count includes its share of the bonds, so a formally empty shell has one too.", "What a shell has below the lowest energy that is counted, as in the 2s bands of N, O and F, is left out, so its count can be short.", "In our tests against measurement (in arXiv:1505.05245 and arXiv:2007.11150), r²SCAN put the d states of Zn and Cd 1.6 to 3.2 eV too high.", "Energies are from the valence-band top, and states are counted down to −12 eV, or −17 for Zn 3d. A shell may have gaps between its marks, so its centre is a mean and needn't be a level. Weight in a distant band can pull a mark far out, and the centre too.", "The U lowers the filled states of the shell that it acts on and raises the empty ones, so these figures depend on its size.", "The shares of the highest filled and the lowest empty state are means over any states that are degenerate with them. Those within 0.3 eV can differ, since a flatter band nearby can outweigh that state.", "The rest of the states lies in shells that aren't named, such as most elements' outer s, or in no orbital, as between the atoms. Most metals' empty p shells aren't projected on, so their neighbours' counts and shares take in part of that weight.", "The remaining notes are on the crystal's structure and ground state.", "r²SCAN+U can choose the wrong magnetic order, or give one to a crystal that really has none."], "caution": "The crystal's structure or ground state is in some doubt; see the notes after the results.", "values": {"filled_shells": {"Zn 3d": {"electrons_per_atom": 9.9, "centre_eV": -4.89, "lower_mark_eV": -6.3, "upper_mark_eV": -2.6}, "Mn 3d": {"electrons_per_atom": 4.8, "centre_eV": -4.46, "lower_mark_eV": -6.7, "upper_mark_eV": -1.6}, "Ru 4d": {"electrons_per_atom": 5.5, "centre_eV": -4.71, "lower_mark_eV": -7.1, "upper_mark_eV": -0.8}, "O 2p": {"electrons_per_atom": 4.9, "centre_eV": -3.55, "lower_mark_eV": -6.7, "upper_mark_eV": -1.0}}, "shares_within_0.3_eV_of_the_valence_band_top_percent": {"O 2p": 57, "Ru 4d": 31, "Mn 3d": 4, "Zn 3d": 4, "the rest": 3}, "shares_within_0.3_eV_of_the_conduction_band_bottom_percent": {"O 2p": 54, "Ru 4d": 38, "Mn 3d": 4, "Zn 3d": 1, "the rest": 3}, "shares_of_the_highest_filled_state_percent": {"O 2p": 58, "Ru 4d": 29, "Zn 3d": 5, "Mn 3d": 5, "the rest": 3}, "shares_of_the_lowest_empty_state_percent": {"O 2p": 46, "Ru 4d": 37, "Mn 3d": 12, "Zn 3d": 2, "the rest": 3}}, "structure": {"cell": {"a": 4.513, "c": 8.928}, "sites": [["Zn", "2a", 0, 0, 0], ["Mn", "2a", 0, 0, 0.3342], ["Ru", "2a", 0, 0, 0.6697], ["O", "4c", 0.1863, 0.1863, 0.4986], ["O", "4c", 0.2074, 0.2074, 0.8232], ["O", "4c", 0.2037, 0.2037, 0.1744]], "relaxed_in": "r²SCAN+U (U = 1.7 eV on Mn)", "starting_structure": "a calculated one from the Alexandria database"}, "ground_state": {"method": "r²SCAN+U", "program": "our DFT code", "energy_above_hull_meV_per_atom": 73, "magnetic_order": "antiferromagnetic"}, "notes_on_the_results": {"notes": ["The remaining notes are on the crystal's structure and ground state.", "The electrons with a U may settle in several states, and this is the lowest that a search found in this cell.", "The crystal has moments on Ru, which has no U, and in our tests on such compounds so narrow a gap in r²SCAN+U was typically a seventh of HSE06's.", "The ground state leaves out spin–orbit coupling, which is strong on Ru, and can change or remove the moments, and with them the order and any gap."]}, "run_times": {"this_property": ["Our DFT code, r²SCAN+U single point with density of states (36 atoms, 5×5×5 k-mesh, 9×9×9 k-mesh for the density of states, spin-polarised): 3.8 min on 16 vCPUs (AMD EPYC)."]}}